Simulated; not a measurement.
{"formula": "LaAu3Ge", "space_group": "Cm", "property": "surface energy and work function", "of": {"face": "(1 0 -1)", "terminations": ["Au, with 2 Au at 0.36 Å beneath it as cut", "Ge, with La at 0.55 Å beneath it as cut"]}, "method": {"name": "r²SCAN on a slab", "program": "dft", "known_error": "In our r²SCAN tests, work functions were 0.2 eV too low on average and up to 0.7 (37 faces of 16 crystals), and five elements' mean surface energies within 21% of measurement; compounds' are untested."}, "notes": ["The surface stress is rough: in our test on one face of a metal, it went from 0.8 to 1.9 N/m with the mesh and the thickness.", "The slab's two sides differ, so its energy and stress are their means, and any pair of numbers is in the order of the terminations.", "The slab is bare and stoichiometric. A learned potential (PET-OMat) chose its cut and starting positions, from which r²SCAN relaxed it, with its middle held. A reconstruction may have been missed, and no other thickness was tried.", "The values leave out spin–orbit coupling."], "caution": "The crystal's structure or ground state is in some doubt; see the notes after the results.", "structure": {"cell": {"a": 6.564, "b": 6.557, "c": 6.027, "beta": 123.1}, "sites": [["La", "2a", 0, 0, 0], ["Au", "2a", 0.3724, 0, 0.7926], ["Au", "4b", 0.4962, 0.2218, 0.4816], ["Ge", "2a", 0.6748, 0, 0.2741]], "relaxed_in": "r²SCAN", "starting_structure": "a calculated one from the Alexandria database", "slab": {"atoms": 30, "thickness_A": 16.5, "surface_cell": {"a": 6.02, "b": 6.56, "gamma": 90.0}}}, "values": {"mean_surface_energy_J_per_m2": 0.79, "work_function_eV": [3.86, 4.2], "mean_tensile_surface_stress_averaged_over_directions_N_per_m": 1.0, "outer_atoms_move_out_from_slab_middle_A": [{"Au": -0.21}, {"Ge": 0.23}]}, "ground_state": {"method": "r²SCAN", "program": "dft", "energy_above_hull_meV_per_atom": 34, "magnetic_order": "none"}, "notes_on_the_results": {"notes": ["The cut breaks 15.2 La–Au (3.30 to 3.61 Å), 5.1 Au–Au (2.82 Å), 5.1 Au–Ge (2.58 Å) and 5.1 La–Ge (3.34 to 3.67 Å) bonds per nm², for the two new faces together.", "The remaining notes are on the crystal's structure and ground state.", "The crystal's relaxation moved far from the starting structure."]}, "run_times": {"this_property": ["The learned potential PET-OMat, first guess at the structure, which DFT may not use (5 atoms): 10 s on 4 vCPUs (AMD EPYC).", "The learned potential PET-OMat, screening and relaxations of candidate slabs, 3 runs (at most 112 atoms): from 61 s (1 face) to 2.6 min (12 faces) on 16 vCPUs, summing to 4.7 min.", "r²SCAN relaxation in a fixed cell (30 atoms, 36 k-points, cell with vacuum, 7 steps): 7 s on one H100 GPU.", "r²SCAN single point, 3 runs: from 1.7 min (5 atoms, 1,872 k-points) to 4.5 min (30 atoms, 81 k-points, cell with vacuum) on 4 vCPUs (Intel Xeon), summing to 8.2 min.", "r²SCAN relaxation in a fixed cell, 4 runs (cell with vacuum): from 87 s (20 atoms, 64 k-points, 6 steps) to 11 min (40 atoms, 30 k-points, 12 steps) on 16 vCPUs, summing to 22 min.", "r²SCAN single point, 7 runs: from 37 s (10 atoms, 936 k-points) to 5.7 min (40 atoms, 63 k-points, cell with vacuum) on 16 vCPUs, summing to 13 min.", "Together these used 11 vCPU-hours and 7 s of an H100.", "These runs were for 5 cuts of its faces together."]}}